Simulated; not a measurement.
{"formula": "CaPt4Au", "space_group": "F-43m", "property": "surface energy and work function", "of": {"face": "(1 0 0)", "terminations": ["Au, with 2 Pt at 0.94 Å beneath it as cut", "2 Pt, with Ca at 0.94 Å beneath it as cut"]}, "method": {"name": "r²SCAN on a slab", "program": "dft", "known_error": "In our r²SCAN tests, work functions were 0.2 eV too low on average and up to 0.7 (37 faces of 16 crystals), and five elements' mean surface energies within 21% of measurement; compounds' are untested."}, "notes": ["The surface stress is rough: in our test on one face of a metal, it went from 0.8 to 1.9 N/m with the mesh and the thickness.", "The cut breaks 21.2 Pt–Au (3.12 Å), 14.1 Ca–Pt (3.12 Å), 14.1 Pt–Pt (2.67 Å) and 7.1 Ca–Au (3.26 Å) bonds per nm², for the two new faces together.", "The slab's two sides differ, so its energy and stress are their means, and any pair of numbers is in the order of the terminations.", "The slab is bare and stoichiometric. A learned potential (PET-OMat) chose its cut and starting positions, from which r²SCAN relaxed it, with its middle held. A reconstruction may have been missed, and no other thickness was tried.", "The values leave out spin–orbit coupling."], "caution": "The crystal's structure or ground state is in some doubt; see the notes after the results.", "structure": {"cell": {"a": 7.528}, "sites": [["Ca", "4a", 0, 0, 0], ["Pt", "16e", 0.6247, 0.6247, 0.6247], ["Au", "4c", 0.25, 0.25, 0.25]], "relaxed_in": "r²SCAN", "starting_structure": "a calculated one from the Alexandria database", "slab": {"atoms": 24, "thickness_A": 15.1, "surface_cell": {"a": 5.32, "b": 5.32, "gamma": 90.0}}}, "values": {"mean_surface_energy_J_per_m2": 1.5, "work_function_eV": [5.16, 4.84], "mean_tensile_surface_stress_averaged_over_directions_N_per_m": 1.5, "outer_atoms_move_out_from_slab_middle_A": [{"Au": -0.38}, {"Pt": -0.11}]}, "ground_state": {"method": "r²SCAN", "program": "dft", "energy_above_hull_meV_per_atom": 41, "magnetic_order": "none"}, "notes_on_the_results": {"notes": ["Another cut of this face gives 1.44 J/m².", "Another cut of this face gives 1.45 J/m².", "The remaining notes are on the crystal's structure and ground state.", "Spin–orbit coupling takes the ground state's density of states at the Fermi level from 0.94 to 0.74 per eV per atom. So large a change may come from a sharp peak, and is then unreliable."]}, "run_times": {"this_property": ["The learned potential PET-OMat, first guess at the structure, which DFT may not use (6 atoms): 7 s on 4 vCPUs (AMD EPYC).", "The learned potential PET-OMat, screening and relaxations of candidate slabs, 3 runs (at most 112 atoms): from 80 s (1 face) to 3.7 min (7 faces) on 16 vCPUs (AMD EPYC), summing to 6.7 min.", "r²SCAN relaxation in a fixed cell, 6 runs (cell with vacuum): from 38 s (24 atoms, 49 k-points, 5 steps) to 3.0 min (30 atoms, 35 k-points, 5 steps) on 16 vCPUs (Intel Xeon), summing to 7.2 min.", "r²SCAN single point, 7 runs: from 37 s (24 atoms, 121 k-points, cell with vacuum) to 2.1 min (30 atoms, 88 k-points, cell with vacuum) on 16 vCPUs (Intel Xeon), summing to 10 min.", "r²SCAN single point, 3 runs (6 atoms): from 1.8 min (1,815 k-points) to 5.5 min (2,200 k-points) on 4 vCPUs (Intel Xeon), summing to 10 min.", "Together these used 7.2 vCPU-hours.", "These runs were for 6 cuts of its faces together."]}}